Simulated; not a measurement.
{"material": "LaPb₃ on AlGaSb₂(110)", "family": "metallic compounds on III–V and II–VI semiconductors", "design": {"semiconductor": "AlGaSb2", "face": "(110)", "contact": "LaPb3"}, "name": "LaPb₃ on AlGaSb₂(110)", "semiconductor": "AlGaSb2", "semiconductor_face": "(110)", "contact": "LaPb3", "contact_structure": "relaxed from COD 1538830", "contact_space_group": "Pm-3m", "spin": "none, so any magnetic order is left out", "terminating_element": null, "segregated_element": null, "method": "Periodic cells of alternating semiconductor and contact, each with two interfaces and its own orientation of the contact, which takes the strain. The learned potential PET-MAD chose each cell's endings and arrangement. Our DFT code then relaxed all but the semiconductor's middle in r²SCAN (PAW, 480 eV). A barrier joins r²SCAN's Fermi level to the bulk's HSE06 band edges through the electrostatic potential in that middle, with spin–orbit coupling in the valence edge. It and the interface energy are means of the cell's two interfaces. The interface energy is against the bulk semiconductor and the strained contact, whose strain energy is the learned potential's, at the chemical potentials given, which are in the middle of any range that is left free, and against the pure element for any added atoms. That with no reservoir has each cell at the potentials that favour it least, of those that the two crystals allow with the difference between the two mixed elements held as given. A relaxation has settled once its forces are under 0.12 eV/Å and the next step promises under 0.03 eV, or once they are under 0.35 eV/Å and two steps have gained under 0.03 eV.", "check_against_measurements": {"summary": "This method failed its comparison with measurements on such contacts. Against 47 published barriers of cleanly laid contacts on III–V crystals, nearly all pure metals and two on an antimony-covered face, it was 0.30 eV off (root mean square), and 0.19 eV too low on average. The difference between two contacts on one crystal was 0.22 eV off, which is worse than the 0.17 eV of predicting none, though the difference between two semiconductors under one metal did beat that. These compounds, the ordered alloys and interface energies are unchecked. So these values are this method's, and aren't known to be a real contact's.", "properties": {}}, "notes": ["with one cell, the barrier is that of the arrangement found, and another search could give a different one", "every interface is clean and at 0 K; the search lets the outer 3 to 4 Å of each crystal mix, which for a reactive metal can take up most or all of the contact, as that may be only 11 Å thick", "the search is short and can miss the lowest arrangement, and the barriers have no image lowering or band bending", "the k-mesh is shifted to leave out the zone's centre, so states at a band's very edge aren't sampled; a negative barrier means that the Fermi level lies in the band, and its size is rough", "VASP supplied the band edges' small steps from the k-mesh to the true extrema, and the spin–orbit shift", "the two mixed elements' chemical potentials differ as the energies of formation of AlSb and GaSb do, or as nearly as the contact allows", "AlGaSb₂ is an ordered crystal, which stands for the alloy with equal parts", "a parent compound's calculated gap is 0.2 to 0.4 eV too narrow, so this crystal's is probably narrower than the real alloy's"], "electron_barrier_eV": 0.59, "hole_barrier_eV": 0.26, "hse06_band_gap_eV": 0.85, "interface_energy_J_per_m2": 0.26, "interface_energy_with_no_reservoir_J_per_m2": 0.72, "values_are": "means over the cells", "cells_without_a_result": 0, "barrier_standard_error_eV": 0.14, "barrier_standard_error_is": "from the 0.14 eV by which such a contact's cells usually scatter", "chemical_potentials_against_the_elements_eV": {"Al": -0.3, "Ga": -0.23, "Sb": -0.23, "La": -1.1, "Pb": -0.37}, "cells": [{"contact_face": "(110)", "contact_strains_percent": [1.7, 1.5], "area_angstrom2": 107.2, "formula": "Al24Ga25La18Pb39Sb52", "electron_barrier_eV": 0.59, "hole_barrier_eV": 0.26, "interface_energy_J_per_m2": 0.26, "k_mesh": [4, 2, 1], "largest_force_eV_per_angstrom": 0.085, "relaxation_settled": true, "thickest_mixed_layer_angstrom": 0.1, "contact_atoms": 57, "contact_atoms_over_3.6_angstrom_from_the_semiconductors": 41, "structure_from_the_learned_potential": {"lattice_angstrom": [[8.716, 0.0, 0.0], [0.0, 12.304, 0.0], [4.304, -6.198, 44.448]], "species": ["Pb", "Pb", "Pb", "Pb", "Pb", "Pb", "La", "La", "La", "Pb", "Pb", "Pb", "La", "Sb", "Ga", "Sb", "La", "Ga", "Sb", "Sb", "Sb", "Al", "Sb", "Sb", "Al", "Sb", "Al", "Al", "Ga", "Sb", "Sb", "Ga", "Ga", "Ga", "Sb", "Sb", "Sb", "Al", "Sb", "Al", "Sb", "Al", "Sb", "Al", "Ga", "Sb", "Ga", "Sb", "Ga", "Sb", "Ga", "Sb", "Sb", "Al", "Sb", "Al", "Sb", "Al", "Sb", "Al", "Ga", "Sb", "Ga", "Sb", "Ga", "Sb", "Ga", "Sb", "Sb", "Al", "Sb", "Al", "Sb", "Al", "Sb", "Al", "Ga", "Sb", "Ga", "Sb", "Ga", "Sb", "Ga", "Sb", "Sb", "Al", "Al", "Sb", "Al", "Sb", "Sb", "Al", "Sb", "Ga", "Sb", "Ga", "Ga", "Sb", "Ga", "Sb", "Al", "Sb", "Al", "Sb", "Al", "Al", "Sb", "Sb", "Sb", "Ga", "Sb", "Ga", "Sb", "La", "Ga", "Sb", "Pb", "Pb", "La", "La", "Pb", "La", "Pb", "Pb", "Pb", "Pb", "Pb", "Pb", "La", "La", "La", "Pb", "Pb", "Pb", "Pb", "Pb", "Pb", "Pb", "Pb", "Pb", "La", "La", "La", "Pb", "Pb", "Pb", "Pb", "Pb", "Pb", "Pb", "Pb", "Pb", "La", "La", "La", "Pb", "Pb", "Pb"], "cartesian_positions_angstrom": [[2.218, 2.089, -16.194], [2.477, 8.239, -16.17], [8.135, 6.163, -15.834], [5.345, 4.44, -15.822], [5.372, 10.327, -15.822], [8.145, 0.029, -15.742], [4.961, 1.423, -14.566], [8.65, 9.226, -14.353], [2.362, 5.232, -14.317], [8.5, 2.909, -14.136], [5.044, 7.594, -14.045], [2.71, 11.104, -13.957], [6.467, 4.875, -12.466], [2.238, 1.834, -12.468], [0.16, 12.231, -12.44], [2.415, 8.162, -12.33], [6.007, 10.861, -12.342], [0.426, 6.293, -12.165], [6.628, 1.638, -11.864], [6.986, 7.928, -11.729], [4.324, 4.699, -10.001], [2.218, 3.023, -9.993], [8.716, 10.87, -9.887], [0.046, 4.641, -9.862], [2.158, 9.236, -9.848], [4.274, 10.863, -9.745], [6.489, 3.128, -9.63], [6.504, 9.359, -9.462], [4.313, 6.089, -7.699], [2.188, 1.603, -7.692], [2.175, 7.694, -7.663], [0.064, 12.309, -7.646], [0.036, 6.127, -7.642], [4.333, 0.048, -7.574], [6.57, 1.497, -7.567], [6.533, 7.589, -7.536], [8.716, 10.772, -5.448], [6.537, 9.228, -5.448], [8.716, 4.62, -5.448], [6.537, 3.076, -5.448], [4.358, 10.772, -5.448], [2.179, 9.228, -5.448], [4.358, 4.62, -5.448], [2.179, 3.076, -5.448], [8.716, 0.0, -3.269], [6.537, 7.684, -3.269], [8.716, 6.152, -3.269], [6.537, 1.532, -3.269], [4.358, 0.0, -3.269], [2.179, 7.684, -3.269], [4.358, 6.152, -3.269], [2.179, 1.532, -3.269], [8.716, 10.772, -1.09], [6.537, 9.228, -1.09], [8.716, 4.62, -1.09], [6.537, 3.076, -1.09], [4.358, 10.772, -1.09], [2.179, 9.228, -1.09], [4.358, 4.62, -1.09], [2.179, 3.076, -1.09], [8.716, 0.0, 1.09], [6.537, 7.684, 1.09], [8.716, 6.152, 1.09], [6.537, 1.532, 1.09], [4.358, 0.0, 1.09], [2.179, 7.684, 1.09], [4.358, 6.152, 1.09], [2.179, 1.532, 1.09], [8.716, 10.772, 3.269], [6.537, 9.228, 3.269], [8.716, 4.62, 3.269], [6.537, 3.076, 3.269], [4.358, 10.772, 3.269], [2.179, 9.228, 3.269], [4.358, 4.62, 3.269], [2.179, 3.076, 3.269], [8.716, 0.0, 5.448], [6.537, 7.684, 5.448], [8.716, 6.152, 5.448], [6.537, 1.532, 5.448], [4.358, 0.0, 5.448], [2.179, 7.684, 5.448], [4.358, 6.152, 5.448], [2.179, 1.532, 5.448], [8.698, 4.594, 7.602], [2.175, 9.249, 7.593], [2.178, 3.079, 7.612], [4.356, 10.774, 7.633], [6.539, 9.245, 7.621], [4.369, 4.608, 7.64], [8.717, 10.786, 7.654], [6.526, 3.04, 7.652], [2.207, 7.632, 9.702], [8.684, 6.183, 9.728], [2.166, 1.553, 9.792], [4.321, 12.293, 9.831], [4.42, 6.131, 9.838], [6.534, 7.738, 9.822], [0.001, 12.279, 9.889], [6.521, 1.493, 9.85], [2.081, 9.213, 11.796], [8.656, 4.596, 11.86], [2.245, 3.249, 11.845], [4.322, 10.794, 12.051], [6.525, 9.231, 12.047], [6.513, 3.009, 12.036], [4.455, 4.707, 12.096], [8.656, 10.834, 12.146], [2.233, 7.604, 13.971], [8.566, 6.16, 13.956], [2.364, 1.772, 14.03], [4.57, 0.226, 14.389], [6.554, 7.986, 14.439], [2.038, 10.938, 14.603], [4.469, 6.04, 14.568], [6.664, 1.926, 14.521], [6.982, 4.815, 16.163], [0.542, 1.248, 16.33], [6.582, 11.174, 16.316], [4.046, 3.194, 16.394], [3.876, 9.11, 16.567], [0.656, 7.27, 16.678], [3.687, 12.269, 17.927], [0.92, 10.374, 17.981], [3.779, 6.164, 18.014], [0.912, 4.037, 18.046], [6.546, 8.135, 18.223], [6.594, 1.98, 18.276], [3.675, 9.207, 20.003], [6.68, 5.102, 19.843], [0.856, 1.02, 19.884], [6.656, 11.226, 19.775], [0.88, 7.167, 19.965], [3.751, 3.042, 19.848], [6.658, 8.185, 21.542], [0.828, 4.109, 21.571], [3.767, -0.007, 21.511], [3.776, 6.094, 21.567], [6.64, 2.033, 21.555], [0.806, 10.276, 21.605], [0.865, 7.182, 23.302], [3.725, 3.039, 23.288], [6.617, 11.271, 23.257], [3.741, 9.201, 23.379], [6.665, 5.11, 23.303], [0.862, 1.0, 23.293], [3.755, 6.1, 25.092], [6.652, 2.04, 25.009], [0.79, 10.27, 25.022], [0.852, 4.126, 25.024], [3.78, -0.04, 25.073], [6.621, 8.212, 25.004], [6.674, 5.119, 26.765], [0.907, 1.066, 26.693], [3.594, 9.204, 26.809], [0.857, 7.153, 26.639], [3.796, 3.012, 26.725], [6.641, 11.254, 26.726]]}, "structure_relaxed_in_r2scan": {"lattice_angstrom": [[8.716, 0.0, 0.0], [0.0, 12.304, 0.0], [4.261, -6.283, 44.514]], "species": ["Pb", "Pb", "Pb", "Pb", "Pb", "Pb", "La", "La", "La", "Pb", "Pb", "Pb", "La", "Sb", "Ga", "Sb", "La", "Ga", "Sb", "Sb", "Sb", "Al", "Sb", "Sb", "Al", "Sb", "Al", "Al", "Ga", "Sb", "Sb", "Ga", "Ga", "Ga", "Sb", "Sb", "Sb", "Al", "Sb", "Al", "Sb", "Al", "Sb", "Al", "Ga", "Sb", "Ga", "Sb", "Ga", "Sb", "Ga", "Sb", "Sb", "Al", "Sb", "Al", "Sb", "Al", "Sb", "Al", "Ga", "Sb", "Ga", "Sb", "Ga", "Sb", "Ga", "Sb", "Sb", "Al", "Sb", "Al", "Sb", "Al", "Sb", "Al", "Ga", "Sb", "Ga", "Sb", "Ga", "Sb", "Ga", "Sb", "Sb", "Al", "Al", "Sb", "Al", "Sb", "Sb", "Al", "Sb", "Ga", "Sb", "Ga", "Ga", "Sb", "Ga", "Sb", "Al", "Sb", "Al", "Sb", "Al", "Al", "Sb", "Sb", "Sb", "Ga", "Sb", "Ga", "Sb", "La", "Ga", "Sb", "Pb", "Pb", "La", "La", "Pb", "La", "Pb", "Pb", "Pb", "Pb", "Pb", "Pb", "La", "La", "La", "Pb", "Pb", "Pb", "Pb", "Pb", "Pb", "Pb", "Pb", "Pb", "La", "La", "La", "Pb", "Pb", "Pb", "Pb", "Pb", "Pb", "Pb", "Pb", "Pb", "La", "La", "La", "Pb", "Pb", "Pb"], "cartesian_positions_angstrom": [[2.258, 2.198, -16.218], [2.445, 8.242, -16.184], [8.122, 6.222, -15.918], [5.274, 4.377, -15.955], [5.365, 10.363, -15.911], [8.167, 0.102, -15.846], [4.921, 1.368, -14.559], [8.641, 9.313, -14.374], [2.303, 5.202, -14.364], [8.448, 2.845, -14.156], [5.073, 7.555, -14.147], [2.716, 11.094, -13.912], [6.478, 4.857, -12.456], [2.204, 1.846, -12.468], [0.149, 12.187, -12.418], [2.432, 8.166, -12.353], [5.958, 10.866, -12.346], [0.451, 6.28, -12.15], [6.578, 1.635, -11.846], [7.008, 7.94, -11.778], [4.334, 4.7, -9.993], [2.223, 3.022, -9.986], [8.733, 10.87, -9.85], [0.045, 4.642, -9.826], [2.178, 9.233, -9.859], [4.288, 10.863, -9.735], [6.51, 3.124, -9.609], [6.533, 9.344, -9.485], [4.312, 6.082, -7.695], [2.187, 1.591, -7.686], [2.18, 7.686, -7.665], [0.063, 12.308, -7.628], [0.033, 6.137, -7.625], [4.332, 0.038, -7.57], [6.562, 1.482, -7.559], [6.522, 7.587, -7.547], [8.716, 10.772, -5.448], [6.537, 9.228, -5.448], [8.716, 4.62, -5.448], [6.537, 3.076, -5.448], [4.358, 10.772, -5.448], [2.179, 9.228, -5.448], [4.358, 4.62, -5.448], [2.179, 3.076, -5.448], [8.716, 0.0, -3.269], [6.537, 7.684, -3.269], [8.716, 6.152, -3.269], [6.537, 1.532, -3.269], [4.358, 0.0, -3.269], [2.179, 7.684, -3.269], [4.358, 6.152, -3.269], [2.179, 1.532, -3.269], [8.716, 10.772, -1.09], [6.537, 9.228, -1.09], [8.716, 4.62, -1.09], [6.537, 3.076, -1.09], [4.358, 10.772, -1.09], [2.179, 9.228, -1.09], [4.358, 4.62, -1.09], [2.179, 3.076, -1.09], [8.716, 0.0, 1.09], [6.537, 7.684, 1.09], [8.716, 6.152, 1.09], [6.537, 1.532, 1.09], [4.358, 0.0, 1.09], [2.179, 7.684, 1.09], [4.358, 6.152, 1.09], [2.179, 1.532, 1.09], [8.716, 10.772, 3.269], [6.537, 9.228, 3.269], [8.716, 4.62, 3.269], [6.537, 3.076, 3.269], [4.358, 10.772, 3.269], [2.179, 9.228, 3.269], [4.358, 4.62, 3.269], [2.179, 3.076, 3.269], [8.716, 0.0, 5.448], [6.537, 7.684, 5.448], [8.716, 6.152, 5.448], [6.537, 1.532, 5.448], [4.358, 0.0, 5.448], [2.179, 7.684, 5.448], [4.358, 6.152, 5.448], [2.179, 1.532, 5.448], [8.699, 4.601, 7.596], [2.179, 9.253, 7.592], [2.179, 3.082, 7.616], [4.358, 10.785, 7.623], [6.542, 9.25, 7.621], [4.373, 4.607, 7.62], [8.72, 10.795, 7.644], [6.532, 3.04, 7.654], [2.205, 7.611, 9.684], [8.68, 6.181, 9.72], [2.166, 1.559, 9.802], [4.318, 12.306, 9.809], [4.425, 6.129, 9.799], [6.533, 7.732, 9.811], [0.014, 12.28, 9.869], [6.53, 1.481, 9.845], [2.114, 9.195, 11.768], [8.662, 4.605, 11.849], [2.244, 3.238, 11.88], [4.327, 10.802, 11.999], [6.544, 9.25, 12.023], [6.516, 3.024, 12.022], [4.453, 4.718, 12.043], [8.69, 10.841, 12.108], [2.246, 7.586, 13.964], [8.523, 6.162, 13.948], [2.419, 1.749, 14.065], [4.624, 0.152, 14.409], [6.563, 8.049, 14.422], [2.044, 10.896, 14.582], [4.531, 6.025, 14.503], [6.644, 1.974, 14.528], [6.98, 4.815, 16.113], [0.5, 1.259, 16.309], [6.547, 11.092, 16.442], [4.007, 3.243, 16.439], [3.821, 9.02, 16.587], [0.664, 7.258, 16.7], [3.695, 12.269, 18.027], [0.909, 10.345, 18.059], [3.769, 6.197, 18.073], [0.901, 4.086, 18.118], [6.571, 8.182, 18.263], [6.572, 1.96, 18.282], [3.767, 9.245, 20.042], [6.647, 5.127, 19.806], [0.805, 1.003, 19.838], [6.646, 11.261, 19.899], [0.912, 7.177, 19.978], [3.735, 3.013, 19.871], [6.687, 8.188, 21.598], [0.812, 4.055, 21.577], [3.723, 0.028, 21.536], [3.777, 6.134, 21.587], [6.623, 2.016, 21.562], [0.821, 10.288, 21.627], [0.87, 7.15, 23.336], [3.75, 3.107, 23.303], [6.591, 11.281, 23.299], [3.731, 9.209, 23.387], [6.677, 5.123, 23.329], [0.849, 0.972, 23.283], [3.767, 6.141, 25.101], [6.645, 2.052, 25.03], [0.837, 10.276, 25.036], [0.814, 4.065, 24.991], [3.755, 0.042, 25.083], [6.658, 8.209, 25.018], [6.636, 5.119, 26.814], [0.849, 1.014, 26.714], [3.689, 9.245, 26.771], [0.896, 7.134, 26.709], [3.746, 3.003, 26.77], [6.626, 11.283, 26.702]]}}], "notes_on_the_results": {"notes": ["the search could add or remove atoms at the chemical potentials given, as if from a reservoir, and the interface energy includes what that gained; had the two crystals been their only source, with pure elements left over or the alloy's proportions shifted, the same cells would give 0.72 J/m², or less if those elements reacted in turn"]}, "run_times": ["structure search with the learned potential PET-MAD (158 atoms): 817 s on 16 vCPUs (AMD EPYC).", "r²SCAN relaxation in our DFT code (158 atoms): 88 s on 60 vCPUs (AMD EPYC).", "r²SCAN single point in our DFT code (158 atoms): 306 s on 60 vCPUs (AMD EPYC)."]}